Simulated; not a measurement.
{"formula": "Cu2HfBr6", "space_group": "R-3", "property": "relaxed structure and formation energy", "method": {"name": "r²SCAN+rVV10", "program": "dft"}, "notes": ["A learned potential took the relaxation's first steps, and DFT finished it. No distortion of lower symmetry was looked for, except any that an order of spins or orbitals brings, so the crystal may be unstable against one.", "The values with spin–orbit coupling rest on a further run, with no atom moved. All the others leave it out.", "The hull is built from a list of measured and predicted phases of these elements, in the same method. Most of those were relaxed by a learned potential and then loosely by DFT, which in a few left the potential's cell as it was.", "In our tests the cohesive energies of 22 transition metals missed by 0.4 eV per atom on average, and a compound carries its elements' errors in proportion.", "The formation energy is relative to fcc Cu, hcp Hf and solid Br₂.", "Our list of phases has no other structure of this formula, so none was compared.", "r²SCAN binds monovalent Cu in halides too weakly against divalent Cu and the metal, by 0.3 to 0.5 eV for each Cu atom in our tests against measurement. So it makes the real CuCl, CuBr and CuI unstable, and halides with less Cu too stable.", "r²SCAN+rVV10 puts Cu's and Ag's filled d levels too high, so such a compound's gap is typically 1 to 2 eV too narrow, and can close."], "caution": "Some of these results are doubtful; see the notes after them.", "structure": {"cell": {"a": 6.673, "c": 18.418}, "sites": [["Cu", "6c", 0, 0, 0.4238], ["Hf", "3a", 0, 0, 0], ["Br", "18f", 0.0166, 0.3273, 0.9174]], "relaxed_in": "r²SCAN+rVV10", "before_relaxation": {"source": "a calculated one, made by putting other elements into a structure from the Materials Project or the Crystallography Open Database and relaxing it with the learned potential PET-OMat", "space_group": "R-3", "cell": {"a": 6.776, "c": 20.346}, "sites": [["Cu", "6c", 0, 0, 0.4003], ["Hf", "3a", 0, 0, 0], ["Br", "18f", 0.0078, 0.3165, 0.923]]}}, "values": {"formation_energy_eV_per_atom": -0.996, "energy_above_hull_meV_per_atom": 33, "cohesive_energy_eV_per_atom": 3.65, "band_gap_eV": 1.75, "gap_is_direct": false, "least_direct_gap_eV": 1.99, "density_g_per_cm3": 5.51, "volume_Å3_per_atom": 26.3, "magnetic_order": "none", "formation_energy_with_spin_orbit_eV_per_atom": -0.992, "band_gap_with_spin_orbit_eV": 1.72, "least_direct_gap_with_spin_orbit_eV": 1.95, "dimensions_of_bonding": 3, "is_polar": false, "nearest_neighbours_Å": {"Cu–Br": 2.36, "Hf–Br": 2.62}, "neighbours": {"Cu": "3 Br at 2.36 Å and 1 Cu at 2.81 Å [CuBr₃ trigonal plane]", "Hf": "6 Br at 2.62 Å [HfBr₆ octahedron]", "Br": "1 Cu at 2.36 Å and 1 Hf at 2.62 Å (Cu–Br–Hf 115°)"}, "lowest_mixture_of_other_formulas": [{"formula": "HfBr4", "space_group": "P2/c", "share_of_atoms": 0.556, "formation_energy_eV_per_atom": -1.57, "structure_is_by_analogy": true}, {"formula": "Cu3Br4", "space_group": "P-43m", "share_of_atoms": 0.389, "formation_energy_eV_per_atom": -0.405, "structure_is_from": "OQMD"}, {"formula": "Cu", "share_of_atoms": 0.056}], "energy_above_that_mixture_meV_per_atom": 33}, "notes_on_the_results": {"notes": ["The crystal's relaxation moved far from the starting structure.", "Through its 3 Br, Cu shares corners with 3 Hf. Through its 6 Br, Hf shares corners with 6 Cu.", "The crystal's strongest bonds, judged by their lengths, formed layers before its relaxation, and now form a three-dimensional network. A bond that joins them, Cu–Cu, has shortened from 4.06 to 2.81 Å.", "No moments survive from a start with parallel spins.", "The band gap is indirect, from the zone-boundary point k = (0, 0, 1.5) to the zone-boundary point k = (0, 0.5, 1). The least direct gap lies at a point near k = (0.54, −0.46, 0.98). Here k is in the reciprocal axes of the conventional cell."], "on_the_method": {"known_error": "On compounds with a large volume per atom in our tests, it missed measured formation enthalpies by 0.06 eV per atom and volumes by 1.7% on average. Its competing phases and elements may have used any of our builds. Put on one zero, their energies agreed within 0.13 meV per atom in nine of ten, but about one magnetic run in fifty ended in another state."}}, "run_times": {"relaxation_and_ground_state": ["r²SCAN+rVV10 single point, 3 runs (9 atoms): from 8 s (3×3×3 k-mesh) to 33 s (50 k-points, spin-polarised) on 4 vCPUs (Intel Xeon), summing to 61 s.", "r²SCAN+rVV10 relaxation (9 atoms, 50 k-points, 10 steps): 33 s on 4 vCPUs (Intel Xeon).", "r²SCAN+rVV10 single point with band energies, 3 runs (9 atoms, 50 k-points): from 12 s (bands at 15 k-points) to 30 s (bands at 41 k-points) on 4 vCPUs (Intel Xeon), summing to 56 s.", "r²SCAN+rVV10+SOC single point with band energies (9 atoms, 3×3×3 k-mesh, bands at 11 k-points): 17 s on 16 vCPUs (Intel Xeon).", "Together these used 15 vCPU-minutes."]}}